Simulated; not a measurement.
{"material": "amorphous AlN on InAs", "family": "amorphous insulators on silicon, germanium and other cubic channels", "design": {"channel": "InAs", "host": "Al", "guest": "Al", "share": 0.4, "nitrogen": 1}, "what": "one periodic stack of amorphous AlN and InAs(001), with two interfaces", "formula": "Al109In48As40N117", "method": "A stack is periodic, with two abrupt interfaces on InAs(001), and has no native oxide, interlayer, hydrogen or fixed charge. Both of the channel's faces end in In. The insulator has just enough extra anions to take the electrons of the faces' cut bonds. The insulator was melted and quenched between the faces by the learned potential PET-MAD, with every mass set to 25 u, under restraints that keep the channel whole, its back bonds free of anions, the anions apart and the film unpolarised. Then r²SCAN relaxed it for up to about eight steps at one k-point, with the channel's inner planes held, and lined up the two sides by the potentials at their atoms. The insulator's edges are medians over 6 cells of the glass alone, which PET-MAD quenched and r²SCAN relaxed. They are from PBE0 with 1/ε∞ of exact exchange, in one snapshot of PET-MAD's zero-point and 300 K vibrations. The channel's edges are HSE06's at r²SCAN's lattice, with the valence edge raised as spin–orbit coupling raises r²SCAN's. The code is our DFT code, but for the channel's lattice and spin–orbit shift and the glass's ε∞, which are VASP's.", "check_against_measurements": {"summary": "This method failed its check, against internal photoemission from one group on 12 channels and photoemission from seven groups on silicon. Between channels, a change in the insulator's conduction edge over the channel's valence edge was 0.68 eV off (root mean square), where 0.5 was allowed and predicting no change gives 0.70. A change of insulator was 0.69 eV off for electrons, against 0.64, and 0.87 for holes, against 0.92. Without silica, both were about twice as far off as predicting no change. Against internal photoemission, the conduction edges of insulators other than silica lay 0.5 eV too low on silicon, on average, and 0.5 eV too high on germanium. Barriers for holes were 0.7 eV too high on average, and Al₂O₃'s and HfO₂'s on silicon 0.9 to 2.3 eV too high. Nine of the alloy channels weren't compared, SiGe among them. The channel's gap, which the barrier for electrons subtracts, is unchecked, as are the density, the permittivity and the bonds.", "properties": {}}, "caveats": ["The potential feels no long-range field, and it sets where the ions near the interface end up, and so the interface's dipole. Melting eight pairs again in r²SCAN moved their mean barriers by up to 0.7 eV, and the standard errors leave that out.", "A stack has a gap if r²SCAN gives it over 0.3 eV at its one k-point. The others are averaged in, and the mean is unsound if they are the majority.", "By our own rule, a cell is partly crystallised if its cations' strongest Bragg peak is over half a perfect crystal's. Glassy ones have 0.15 to 0.4 of it, and some lie between.", "The hybrid's gaps of these glasses can miss those of real films by about 2 eV either way. Silica's is 9.9 eV against a measured 8.9 (Afanas'ev and Stesmans, 2000)."], "this_stack": {"electron_barrier_ev": 2.446, "hole_barrier_ev": 0.956, "r2scan_gap_at_one_k_point_ev": 0.537}, "mean_of_all_stacks": {"electron_barrier_ev": 2.413, "hole_barrier_ev": 0.99, "percent_with_a_gap": 70.0}, "partly_crystallised": false, "strongest_bragg_peak_of_the_cations": 0.145, "mean_atom_of_the_channel_faces": {"bonds_to_insulator_anions": 1.875, "bonds_to_insulator_cations": 0.625, "bonds_along_the_face": 0.0, "share_with_under_four_bonds": 0.312}, "largest_force_left_ev_angstrom": 0.057, "quench_ps": 13.8, "structure_from_learned_potential": {"lattice_angstrom": [[12.219, 0.0, 0.0], [0.0, 12.219, 0.0], [0.0, 0.0, 35.45]], "sites_fractional": [["In", 0.0379, 0.0244, 0.4263], ["In", 0.2365, 0.2701, 0.4387], ["In", 0.0076, 0.5078, 0.4368], ["In", 0.2012, 0.7507, 0.4615], ["In", 0.4471, 0.9962, 0.4265], ["In", 0.7661, 0.3155, 0.4399], ["In", 0.5149, 0.539, 0.4124], ["In", 0.7194, 0.7308, 0.4182], ["As", 0.1253, 0.3868, 0.3889], ["As", 0.359, 0.1476, 0.3868], ["As", 0.1406, 0.8669, 0.3902], ["As", 0.3486, 0.6456, 0.3908], ["As", 0.6296, 0.3779, 0.3864], ["As", 0.8663, 0.1365, 0.3962], ["As", 0.6074, 0.8904, 0.3885], ["As", 0.8826, 0.6281, 0.3887], ["In", 0.9986, 0.2498, 0.348], ["In", 0.2484, 0.999, 0.3442], ["In", 0.0084, 0.7585, 0.3449], ["In", 0.2534, 0.5043, 0.3449], ["In", 0.5004, 0.2493, 0.3434], ["In", 0.7565, 0.0117, 0.3469], ["In", 0.4901, 0.7465, 0.3446], ["In", 0.7572, 0.5044, 0.3431], ["As", 0.125, 0.125, 0.3016], ["As", 0.375, 0.375, 0.3016], ["As", 0.125, 0.625, 0.3016], ["As", 0.375, 0.875, 0.3016], ["As", 0.625, 0.125, 0.3016], ["As", 0.875, 0.375, 0.3016], ["As", 0.625, 0.625, 0.3016], ["As", 0.875, 0.875, 0.3016], ["In", 0.0, 0.0, 0.2585], ["In", 0.25, 0.25, 0.2585], ["In", 0.0, 0.5, 0.2585], ["In", 0.25, 0.75, 0.2585], ["In", 0.5, 0.0, 0.2585], ["In", 0.75, 0.25, 0.2585], ["In", 0.5, 0.5, 0.2585], ["In", 0.75, 0.75, 0.2585], ["As", 0.125, 0.375, 0.2154], ["As", 0.375, 0.125, 0.2154], ["As", 0.125, 0.875, 0.2154], ["As", 0.375, 0.625, 0.2154], ["As", 0.625, 0.375, 0.2154], ["As", 0.875, 0.125, 0.2154], ["As", 0.625, 0.875, 0.2154], ["As", 0.875, 0.625, 0.2154], ["In", 0.0, 0.25, 0.1723], ["In", 0.25, 0.0, 0.1723], ["In", 0.0, 0.75, 0.1723], ["In", 0.25, 0.5, 0.1723], ["In", 0.5, 0.25, 0.1723], ["In", 0.75, 0.0, 0.1723], ["In", 0.5, 0.75, 0.1723], ["In", 0.75, 0.5, 0.1723], ["As", 0.125, 0.125, 0.1293], ["As", 0.375, 0.375, 0.1293], ["As", 0.125, 0.625, 0.1293], ["As", 0.375, 0.875, 0.1293], ["As", 0.625, 0.125, 0.1293], ["As", 0.875, 0.375, 0.1293], ["As", 0.625, 0.625, 0.1293], ["As", 0.875, 0.875, 0.1293], ["In", 0.9939, 0.0041, 0.0867], ["In", 0.2355, 0.2651, 0.0888], ["In", 0.9952, 0.5076, 0.0861], ["In", 0.2542, 0.7492, 0.0845], ["In", 0.5066, 0.9919, 0.0852], ["In", 0.7641, 0.2385, 0.0848], ["In", 0.4999, 0.5068, 0.0842], ["In", 0.7499, 0.7507, 0.0844], ["As", 0.1487, 0.4175, 0.0422], ["As", 0.3499, 0.122, 0.0503], ["As", 0.1021, 0.857, 0.0457], ["As", 0.4014, 0.6545, 0.0378], ["As", 0.6269, 0.3637, 0.045], ["As", 0.9145, 0.1483, 0.0367], ["As", 0.6507, 0.8937, 0.0373], ["As", 0.8537, 0.6032, 0.0407], ["In", 0.0398, 0.3356, 0.9869], ["In", 0.1812, 0.0342, 0.0149], ["In", 0.9611, 0.7391, 0.9984], ["In", 0.2882, 0.5307, 0.9925], ["In", 0.4576, 0.272, 0.0135], ["In", 0.7958, 0.0187, 0.9928], ["In", 0.5629, 0.752, 0.9889], ["In", 0.7425, 0.4585, 0.9899], ["N", 0.0024, 0.4794, 0.6992], ["Al", 0.0048, 0.5776, 0.7406], ["N", 0.9563, 0.663, 0.9383], ["Al", 0.9154, 0.7652, 0.7955], ["N", 0.7893, 0.6401, 0.6639], ["N", 0.321, 0.2935, 0.7201], ["N", 0.1465, 0.0935, 0.8015], ["Al", 0.4604, 0.2693, 0.7335], ["Al", 0.699, 0.3889, 0.8931], ["N", 0.8899, 0.4116, 0.5581], ["Al", 0.6651, 0.212, 0.6093], ["N", 0.7632, 0.9788, 0.8878], ["Al", 0.6264, 0.8531, 0.5475], ["Al", 0.9243, 0.5102, 0.9243], ["Al", 0.7643, 0.0069, 0.8336], ["N", 0.1293, 0.6618, 0.7358], ["N", 0.2035, 0.1514, 0.8826], ["Al", 0.5265, 0.47, 0.9503], ["N", 0.1404, 0.0369, 0.9558], ["Al", 0.4284, 0.0293, 0.7317], ["Al", 0.3979, 0.8956, 0.5083], ["N", 0.6094, 0.3746, 0.8484], ["N", 0.1792, 0.8669, 0.686], ["Al", 0.8742, 0.1195, 0.6216], ["Al", 0.312, 0.0036, 0.6422], ["N", 0.4008, 0.4033, 0.9722], ["N", 0.7072, 0.2336, 0.5593], ["Al", 0.8968, 0.9107, 0.6608], ["Al", 0.6243, 0.1505, 0.7778], ["N", 0.4271, 0.5201, 0.8174], ["N", 0.4879, 0.1476, 0.5407], ["N", 0.1332, 0.48, 0.6122], ["Al", 0.0173, 0.8908, 0.5144], ["N", 0.2931, 0.5128, 0.7511], ["N", 0.6417, 0.1049, 0.8284], ["N", 0.1863, 0.1254, 0.5341], ["Al", 0.4718, 0.0303, 0.9367], ["N", 0.3395, 0.9367, 0.5556], ["N", 0.7251, 0.8981, 0.7996], ["N", 0.1296, 0.1137, 0.7128], ["Al", 0.01, 0.2619, 0.4853], ["Al", 0.2589, 0.059, 0.5736], ["N", 0.7158, 0.088, 0.7401], ["Al", 0.4667, 0.0231, 0.5716], ["N", 0.7812, 0.254, 0.8829], ["Al", 0.1658, 0.2125, 0.8371], ["Al", 0.8246, 0.7381, 0.7121], ["Al", 0.6095, 0.6781, 0.7557], ["N", 0.2955, 0.6308, 0.6613], ["Al", 0.5382, 0.4353, 0.6012], ["Al", 0.5228, 0.0482, 0.8553], ["Al", 0.6512, 0.5453, 0.4942], ["Al", 0.7082, 0.1071, 0.9039], ["N", 0.1752, 0.3053, 0.9432], ["Al", 0.0518, 0.3961, 0.8028], ["Al", 0.9954, 0.0267, 0.8023], ["Al", 0.667, 0.5434, 0.6523], ["N", 0.9957, 0.8772, 0.8108], ["N", 0.7757, 0.5204, 0.8988], ["Al", 0.8395, 0.562, 0.787], ["Al", 0.2871, 0.4437, 0.8306], ["Al", 0.6294, 0.0966, 0.6956], ["N", 0.2912, 0.7231, 0.8008], ["N", 0.5346, 0.3838, 0.757], ["Al", 0.2048, 0.6135, 0.7805], ["Al", 0.8231, 0.1931, 0.7543], ["N", 0.9516, 0.8593, 0.6151], ["Al", 0.2142, 0.3541, 0.6088], ["Al", 0.178, 0.6245, 0.6301], ["N", 0.7951, 0.2453, 0.6312], ["Al", 0.4036, 0.1522, 0.5], ["Al", 0.4839, 0.4569, 0.8622], ["N", 0.037, 0.9691, 0.5576], ["N", 0.5377, 0.611, 0.5203], ["Al", 0.0692, 0.7693, 0.6972], ["N", 0.2127, 0.9133, 0.8487], ["N", 0.8011, 0.0318, 0.584], ["Al", 0.6951, 0.2449, 0.8387], ["N", 0.511, 0.4938, 0.6508], ["Al", 0.4202, 0.6705, 0.8237], ["N", 0.3396, 0.2854, 0.491], ["Al", 0.5612, 0.3547, 0.6679], ["Al", 0.0362, 0.9183, 0.9476], ["N", 0.7409, 0.7422, 0.9014], ["N", 0.3218, 0.4437, 0.8818], ["N", 0.3627, 0.864, 0.6331], ["N", 0.3401, 0.0725, 0.6875], ["Al", 0.5827, 0.218, 0.9426], ["N", 0.9133, 0.3756, 0.4655], ["N", 0.1587, 0.2736, 0.6505], ["Al", 0.7937, 0.5279, 0.571], ["N", 0.6866, 0.3884, 0.492], ["N", 0.6102, 0.6374, 0.451], ["Al", 0.8799, 0.795, 0.9243], ["N", 0.3734, 0.7341, 0.716], ["Al", 0.1181, 0.1661, 0.9234], ["Al", 0.6886, 0.9328, 0.7491], ["Al", 0.3302, 0.288, 0.9469], ["N", 0.918, 0.6258, 0.5809], ["N", 0.8883, 0.6721, 0.7544], ["N", 0.5455, 0.868, 0.939], ["N", 0.8906, 0.2621, 0.7111], ["N", 0.9511, 0.0606, 0.6602], ["N", 0.1194, 0.7131, 0.8696], ["Al", 0.7229, 0.7456, 0.6305], ["N", 0.1139, 0.1553, 0.4585], ["N", 0.6615, 0.5281, 0.5969], ["N", 0.3811, 0.0666, 0.8352], ["N", 0.5488, 0.8939, 0.8625], ["Al", 0.8338, 0.705, 0.5418], ["Al", 0.3867, 0.6441, 0.5305], ["N", 0.5517, 0.8647, 0.504], ["Al", 0.4918, 0.8085, 0.6147], ["N", 0.1088, 0.6048, 0.4714], ["Al", 0.5811, 0.6422, 0.5691], ["N", 0.1773, 0.0297, 0.6174], ["N", 0.9023, 0.6412, 0.8307], ["N", 0.3542, 0.9571, 0.9145], ["N", 0.7036, 0.7434, 0.5734], ["Al", 0.2423, 0.2016, 0.6924], ["Al", 0.2167, 0.2702, 0.526], ["N", 0.0479, 0.4956, 0.8952], ["N", 0.2334, 0.5766, 0.9369], ["N", 0.623, 0.5869, 0.9697], ["Al", 0.4345, 0.2461, 0.5781], ["Al", 0.2573, 0.9885, 0.8045], ["Al", 0.8375, 0.4298, 0.5081], ["N", 0.9815, 0.8942, 0.8985], ["N", 0.9008, 0.08, 0.8399], ["Al", 0.1145, 0.679, 0.9238], ["N", 0.7319, 0.1509, 0.9536], ["Al", 0.445, 0.8384, 0.8973], ["Al", 0.889, 0.3123, 0.5966], ["N", 0.5331, 0.5833, 0.7246], ["N", 0.5684, 0.9238, 0.5879], ["Al", 0.6379, 0.403, 0.796], ["Al", 0.8093, 0.1399, 0.5443], ["N", 0.1149, 0.3608, 0.5053], ["Al", 0.2359, 0.9206, 0.9422], ["Al", 0.1823, 0.4422, 0.9117], ["N", 0.2982, 0.5283, 0.5241], ["N", 0.0376, 0.2925, 0.8388], ["N", 0.8898, 0.384, 0.957], ["N", 0.2961, 0.3134, 0.5694], ["N", 0.285, 0.3028, 0.8086], ["Al", 0.897, 0.9187, 0.5712], ["Al", 0.912, 0.0213, 0.8887], ["Al", 0.2464, 0.3642, 0.7556], ["N", 0.5694, 0.7319, 0.6514], ["N", 0.6218, 0.0928, 0.6415], ["Al", 0.3022, 0.7884, 0.6736], ["Al", 0.0652, 0.4064, 0.6573], ["Al", 0.1923, 0.0462, 0.4872], ["N", 0.8851, 0.8346, 0.5268], ["Al", 0.6583, 0.6124, 0.9193], ["Al", 0.2644, 0.6171, 0.713], ["N", 0.8959, 0.8845, 0.9686], ["Al", 0.0034, 0.7224, 0.6089], ["N", 0.5145, 0.7491, 0.7909], ["Al", 0.2166, 0.9836, 0.7146], ["N", 0.559, 0.109, 0.9028], ["N", 0.9299, 0.164, 0.5158], ["N", 0.7391, 0.8849, 0.6521], ["N", 0.4743, 0.1482, 0.7655], ["N", 0.1611, 0.7601, 0.5957], ["N", 0.6936, 0.5379, 0.7764], ["Al", 0.6588, 0.8733, 0.9007], ["Al", 0.8145, 0.6405, 0.8712], ["Al", 0.2491, 0.7668, 0.8494], ["N", 0.9626, 0.1583, 0.9136], ["Al", 0.0354, 0.118, 0.5503], ["N", 0.9904, 0.1913, 0.5951], ["Al", 0.5972, 0.8439, 0.8175], ["N", 0.4334, 0.7122, 0.5771], ["Al", 0.0559, 0.5849, 0.8529], ["N", 0.362, 0.7538, 0.4908], ["N", 0.3875, 0.1073, 0.6075], ["N", 0.3167, 0.947, 0.7575], ["N", 0.5377, 0.2232, 0.6925], ["Al", 0.8222, 0.3365, 0.6713], ["Al", 0.9724, 0.1172, 0.7076], ["Al", 0.9938, 0.4934, 0.5878], ["Al", 0.9321, 0.2178, 0.8626], ["Al", 0.0653, 0.8546, 0.8565], ["N", 0.6982, 0.4189, 0.6844], ["N", 0.9246, 0.4241, 0.6342], ["Al", 0.0816, 0.1387, 0.6351], ["Al", 0.6822, 0.9791, 0.6163], ["Al", 0.9254, 0.5655, 0.6621], ["N", 0.7256, 0.273, 0.7876], ["Al", 0.369, 0.7983, 0.7622], ["N", 0.1451, 0.8098, 0.9495], ["N", 0.3758, 0.7177, 0.8748], ["N", 0.5332, 0.2878, 0.6194], ["Al", 0.3814, 0.1867, 0.8047], ["N", 0.9337, 0.8326, 0.7013], ["N", 0.6879, 0.7862, 0.7284], ["Al", 0.5218, 0.7272, 0.4845], ["N", 0.6255, 0.3611, 0.9382], ["N", 0.0434, 0.6612, 0.6542], ["Al", 0.1684, 0.5021, 0.5024], ["Al", 0.6154, 0.843, 0.6866], ["Al", 0.3058, 0.808, 0.5864], ["Al", 0.6156, 0.3105, 0.5302], ["Al", 0.4416, 0.5053, 0.7621], ["Al", 0.0954, 0.9071, 0.6026], ["N", 0.4393, 0.1771, 0.9595], ["N", 0.5144, 0.5506, 0.904], ["Al", 0.4803, 0.1555, 0.6483], ["N", 0.944, 0.4634, 0.774], ["Al", 0.8476, 0.2439, 0.9355], ["N", 0.5575, 0.9645, 0.7132], ["N", 0.9508, 0.1094, 0.7602], ["N", 0.1491, 0.515, 0.8168], ["Al", 0.6372, 0.4736, 0.7298], ["Al", 0.3728, 0.4034, 0.5293], ["Al", 0.096, 0.1714, 0.761], ["N", 0.7835, 0.5754, 0.5186], ["N", 0.3539, 0.022, 0.478], ["Al", 0.9756, 0.3697, 0.734], ["Al", 0.3575, 0.5862, 0.9035], ["Al", 0.4617, 0.6247, 0.6781], ["Al", 0.2821, 0.0307, 0.8741], ["N", 0.1022, 0.3216, 0.758], ["N", 0.5021, 0.3825, 0.553], ["N", 0.1161, 0.9145, 0.4777]]}, "structure_after_r2scan": {"lattice_angstrom": [[12.219, 0.0, 0.0], [0.0, 12.219, 0.0], [0.0, 0.0, 35.45]], "sites_fractional": [["In", 0.0347, 0.0086, 0.426], ["In", 0.2343, 0.2514, 0.4406], ["In", 0.0046, 0.4904, 0.4378], ["In", 0.1991, 0.7275, 0.4671], ["In", 0.4414, 0.9783, 0.4266], ["In", 0.7672, 0.2981, 0.4396], ["In", 0.5149, 0.5273, 0.4127], ["In", 0.7194, 0.7209, 0.421], ["As", 0.128, 0.3758, 0.3899], ["As", 0.3608, 0.1384, 0.3878], ["As", 0.1433, 0.8595, 0.3892], ["As", 0.3508, 0.6394, 0.3916], ["As", 0.6321, 0.3698, 0.3859], ["As", 0.865, 0.1252, 0.3963], ["As", 0.6079, 0.8805, 0.3898], ["As", 0.8843, 0.6219, 0.3901], ["In", 0.997, 0.2458, 0.3487], ["In", 0.2458, 0.9969, 0.3444], ["In", 0.0061, 0.756, 0.3451], ["In", 0.2511, 0.5011, 0.3457], ["In", 0.4977, 0.2459, 0.3439], ["In", 0.7511, 0.0053, 0.3469], ["In", 0.489, 0.7431, 0.345], ["In", 0.7559, 0.5034, 0.344], ["As", 0.125, 0.125, 0.3016], ["As", 0.375, 0.375, 0.3016], ["As", 0.125, 0.625, 0.3016], ["As", 0.375, 0.875, 0.3016], ["As", 0.625, 0.125, 0.3016], ["As", 0.875, 0.375, 0.3016], ["As", 0.625, 0.625, 0.3016], ["As", 0.875, 0.875, 0.3016], ["In", 0.0, 0.0, 0.2585], ["In", 0.25, 0.25, 0.2585], ["In", 0.0, 0.5, 0.2585], ["In", 0.25, 0.75, 0.2585], ["In", 0.5, 0.0, 0.2585], ["In", 0.75, 0.25, 0.2585], ["In", 0.5, 0.5, 0.2585], ["In", 0.75, 0.75, 0.2585], ["As", 0.125, 0.375, 0.2154], ["As", 0.375, 0.125, 0.2154], ["As", 0.125, 0.875, 0.2154], ["As", 0.375, 0.625, 0.2154], ["As", 0.625, 0.375, 0.2154], ["As", 0.875, 0.125, 0.2154], ["As", 0.625, 0.875, 0.2154], ["As", 0.875, 0.625, 0.2154], ["In", 0.0, 0.25, 0.1723], ["In", 0.25, 0.0, 0.1723], ["In", 0.0, 0.75, 0.1723], ["In", 0.25, 0.5, 0.1723], ["In", 0.5, 0.25, 0.1723], ["In", 0.75, 0.0, 0.1723], ["In", 0.5, 0.75, 0.1723], ["In", 0.75, 0.5, 0.1723], ["As", 0.125, 0.125, 0.1293], ["As", 0.375, 0.375, 0.1293], ["As", 0.125, 0.625, 0.1293], ["As", 0.375, 0.875, 0.1293], ["As", 0.625, 0.125, 0.1293], ["As", 0.875, 0.375, 0.1293], ["As", 0.625, 0.625, 0.1293], ["As", 0.875, 0.875, 0.1293], ["In", 0.9983, 0.9993, 0.0862], ["In", 0.236, 0.2636, 0.0881], ["In", 0.9949, 0.5068, 0.0854], ["In", 0.2564, 0.7462, 0.0842], ["In", 0.5085, 0.9889, 0.0848], ["In", 0.7661, 0.2365, 0.0842], ["In", 0.5024, 0.5031, 0.0834], ["In", 0.7525, 0.7473, 0.0835], ["As", 0.1425, 0.409, 0.0414], ["As", 0.3448, 0.1126, 0.0511], ["As", 0.1008, 0.8475, 0.0459], ["As", 0.3984, 0.6449, 0.0368], ["As", 0.6237, 0.3541, 0.0447], ["As", 0.9119, 0.1393, 0.0355], ["As", 0.6458, 0.8837, 0.0365], ["As", 0.8494, 0.5942, 0.0402], ["In", 0.0338, 0.3138, 0.9876], ["In", 0.1817, 0.0211, 0.0137], ["In", 0.9646, 0.7234, 0.997], ["In", 0.2827, 0.5145, 0.9923], ["In", 0.4542, 0.2583, 0.0133], ["In", 0.7909, 0.0027, 0.9919], ["In", 0.5596, 0.7336, 0.9879], ["In", 0.7362, 0.4372, 0.9872], ["N", 0.9995, 0.4516, 0.6997], ["Al", 0.001, 0.5487, 0.7409], ["N", 0.9471, 0.6431, 0.9383], ["Al", 0.9197, 0.7348, 0.7951], ["N", 0.7854, 0.613, 0.6647], ["N", 0.3149, 0.2651, 0.7211], ["N", 0.1399, 0.0685, 0.8023], ["Al", 0.455, 0.2423, 0.7335], ["Al", 0.6932, 0.3675, 0.8929], ["N", 0.8889, 0.3871, 0.5586], ["Al", 0.6637, 0.1853, 0.6082], ["N", 0.7558, 0.9578, 0.8886], ["Al", 0.6235, 0.828, 0.5491], ["Al", 0.9182, 0.4899, 0.9247], ["Al", 0.7548, 0.9857, 0.8339], ["N", 0.124, 0.6347, 0.7368], ["N", 0.2013, 0.1316, 0.8834], ["Al", 0.5199, 0.4503, 0.95], ["N", 0.1342, 0.0158, 0.9556], ["Al", 0.4225, 0.0019, 0.7321], ["Al", 0.3961, 0.8718, 0.5095], ["N", 0.6043, 0.3523, 0.8485], ["N", 0.1746, 0.8389, 0.6868], ["Al", 0.8703, 0.0941, 0.6216], ["Al", 0.3081, 0.977, 0.6436], ["N", 0.3946, 0.3855, 0.9727], ["N", 0.7022, 0.2043, 0.5576], ["Al", 0.8937, 0.8844, 0.6613], ["Al", 0.6184, 0.1264, 0.7783], ["N", 0.4195, 0.4949, 0.8179], ["N", 0.4793, 0.1137, 0.5423], ["N", 0.1301, 0.452, 0.6126], ["Al", 0.0111, 0.8682, 0.5144], ["N", 0.2877, 0.4855, 0.7516], ["N", 0.6341, 0.0851, 0.8296], ["N", 0.1847, 0.0991, 0.5346], ["Al", 0.4636, 0.0108, 0.9373], ["N", 0.3355, 0.909, 0.5568], ["N", 0.7113, 0.8796, 0.8], ["N", 0.123, 0.086, 0.7134], ["Al", 0.0093, 0.238, 0.4857], ["Al", 0.2563, 0.0326, 0.5746], ["N", 0.7089, 0.0641, 0.7405], ["Al", 0.4614, 0.9936, 0.5737], ["N", 0.775, 0.2321, 0.8833], ["Al", 0.1597, 0.1884, 0.8375], ["Al", 0.8202, 0.7125, 0.7129], ["Al", 0.604, 0.6523, 0.7562], ["N", 0.2921, 0.6031, 0.6621], ["Al", 0.5355, 0.4093, 0.6012], ["Al", 0.5159, 0.0268, 0.8558], ["Al", 0.6529, 0.5261, 0.4943], ["Al", 0.7009, 0.0867, 0.904], ["N", 0.1685, 0.2845, 0.9445], ["Al", 0.0465, 0.3697, 0.803], ["Al", 0.9872, 0.0021, 0.8023], ["Al", 0.6627, 0.5176, 0.6527], ["N", 0.9897, 0.8526, 0.811], ["N", 0.77, 0.4991, 0.899], ["Al", 0.8346, 0.5349, 0.787], ["Al", 0.2809, 0.4177, 0.8315], ["Al", 0.6232, 0.0707, 0.696], ["N", 0.284, 0.6974, 0.8015], ["N", 0.5292, 0.3568, 0.7574], ["Al", 0.1998, 0.586, 0.7811], ["Al", 0.817, 0.1681, 0.754], ["N", 0.9496, 0.8336, 0.6156], ["Al", 0.2094, 0.3251, 0.6088], ["Al", 0.1745, 0.5964, 0.6309], ["N", 0.7925, 0.2216, 0.6302], ["Al", 0.4004, 0.1245, 0.501], ["Al", 0.4787, 0.4339, 0.8621], ["N", 0.0334, 0.9437, 0.5578], ["N", 0.5384, 0.5882, 0.5207], ["Al", 0.0645, 0.7418, 0.6977], ["N", 0.2062, 0.89, 0.85], ["N", 0.7978, 0.006, 0.5843], ["Al", 0.6906, 0.2229, 0.8388], ["N", 0.5085, 0.4667, 0.6506], ["Al", 0.4129, 0.6453, 0.8239], ["N", 0.339, 0.2589, 0.492], ["Al", 0.5578, 0.3281, 0.6679], ["Al", 0.0275, 0.9013, 0.9474], ["N", 0.7343, 0.721, 0.9007], ["N", 0.3155, 0.4198, 0.883], ["N", 0.3591, 0.837, 0.6342], ["N", 0.3304, 0.0412, 0.6896], ["Al", 0.5765, 0.1975, 0.9429], ["N", 0.9151, 0.3547, 0.4659], ["N", 0.1534, 0.2461, 0.6509], ["Al", 0.7921, 0.5033, 0.5717], ["N", 0.6887, 0.3694, 0.4913], ["N", 0.6113, 0.6215, 0.452], ["Al", 0.8717, 0.7755, 0.9243], ["N", 0.368, 0.7066, 0.7169], ["Al", 0.1122, 0.1458, 0.9231], ["Al", 0.6812, 0.9087, 0.7494], ["Al", 0.3241, 0.2686, 0.9469], ["N", 0.9157, 0.601, 0.5819], ["N", 0.8854, 0.6445, 0.7547], ["N", 0.5395, 0.8472, 0.9392], ["N", 0.8858, 0.2358, 0.7108], ["N", 0.9469, 0.0349, 0.6603], ["N", 0.1126, 0.6903, 0.8698], ["Al", 0.7207, 0.7195, 0.6312], ["N", 0.1133, 0.1325, 0.4589], ["N", 0.6593, 0.5016, 0.597], ["N", 0.3749, 0.042, 0.8354], ["N", 0.5412, 0.8724, 0.863], ["Al", 0.8322, 0.681, 0.5431], ["Al", 0.3877, 0.6181, 0.5315], ["N", 0.5505, 0.8428, 0.5054], ["Al", 0.4881, 0.7807, 0.6163], ["N", 0.1071, 0.5817, 0.4737], ["Al", 0.5802, 0.6169, 0.57], ["N", 0.1738, 0.0027, 0.6178], ["N", 0.9003, 0.6147, 0.8311], ["N", 0.3469, 0.9349, 0.9156], ["N", 0.7016, 0.7183, 0.5745], ["Al", 0.2368, 0.1727, 0.6934], ["Al", 0.2164, 0.2438, 0.5269], ["N", 0.043, 0.4762, 0.8966], ["N", 0.2274, 0.5573, 0.9369], ["N", 0.6176, 0.5679, 0.9691], ["Al", 0.4345, 0.2188, 0.5777], ["Al", 0.2501, 0.9629, 0.8052], ["Al", 0.8395, 0.4087, 0.5087], ["N", 0.9751, 0.8726, 0.8986], ["N", 0.8929, 0.0566, 0.84], ["Al", 0.1057, 0.6564, 0.9232], ["N", 0.7257, 0.1323, 0.9537], ["Al", 0.4374, 0.8167, 0.8973], ["Al", 0.8898, 0.2876, 0.5971], ["N", 0.5279, 0.5568, 0.7252], ["N", 0.5645, 0.8959, 0.5898], ["Al", 0.6332, 0.3775, 0.7959], ["Al", 0.808, 0.1133, 0.5441], ["N", 0.1166, 0.3351, 0.5051], ["Al", 0.2271, 0.8964, 0.9421], ["Al", 0.1762, 0.4213, 0.9123], ["N", 0.3001, 0.5023, 0.5234], ["N", 0.0323, 0.2689, 0.8398], ["N", 0.8843, 0.3635, 0.9569], ["N", 0.2954, 0.2878, 0.5701], ["N", 0.2799, 0.2773, 0.8093], ["Al", 0.8939, 0.8932, 0.572], ["Al", 0.9044, 0.9986, 0.8886], ["Al", 0.2411, 0.3371, 0.7564], ["N", 0.5665, 0.7044, 0.6525], ["N", 0.6221, 0.0682, 0.6417], ["Al", 0.2976, 0.7612, 0.6746], ["Al", 0.0615, 0.3788, 0.6578], ["Al", 0.1899, 0.0212, 0.4877], ["N", 0.8798, 0.811, 0.527], ["Al", 0.6519, 0.5921, 0.9185], ["Al", 0.2597, 0.5905, 0.7138], ["N", 0.889, 0.8666, 0.9688], ["Al", 0.0009, 0.6967, 0.6101], ["N", 0.5085, 0.7226, 0.7917], ["Al", 0.2111, 0.9564, 0.7151], ["N", 0.5517, 0.0874, 0.9037], ["N", 0.929, 0.1374, 0.5153], ["N", 0.7361, 0.8583, 0.6529], ["N", 0.469, 0.1214, 0.7657], ["N", 0.1582, 0.7329, 0.5963], ["N", 0.6881, 0.5127, 0.7767], ["Al", 0.6516, 0.8521, 0.9005], ["Al", 0.8113, 0.6188, 0.8713], ["Al", 0.2423, 0.7431, 0.8497], ["N", 0.9566, 0.1354, 0.9137], ["Al", 0.0336, 0.0925, 0.5507], ["N", 0.9881, 0.1656, 0.5952], ["Al", 0.5876, 0.8207, 0.8179], ["N", 0.4319, 0.6847, 0.5783], ["Al", 0.0507, 0.5606, 0.8531], ["N", 0.3618, 0.7295, 0.4926], ["N", 0.3843, 0.0801, 0.6095], ["N", 0.3109, 0.9207, 0.7587], ["N", 0.5307, 0.1967, 0.692], ["Al", 0.8179, 0.3112, 0.6711], ["Al", 0.9669, 0.0915, 0.7078], ["Al", 0.9903, 0.4689, 0.5893], ["Al", 0.9258, 0.194, 0.8623], ["Al", 0.0589, 0.8317, 0.8568], ["N", 0.6933, 0.3927, 0.6848], ["N", 0.9217, 0.3989, 0.6347], ["Al", 0.0774, 0.1107, 0.6357], ["Al", 0.6799, 0.9527, 0.6171], ["Al", 0.9215, 0.5388, 0.6631], ["N", 0.7216, 0.2487, 0.7881], ["Al", 0.3609, 0.7722, 0.7625], ["N", 0.134, 0.7876, 0.951], ["N", 0.3694, 0.6952, 0.875], ["N", 0.532, 0.2618, 0.6188], ["Al", 0.3743, 0.1608, 0.8042], ["N", 0.9298, 0.8067, 0.7022], ["N", 0.6839, 0.7609, 0.7295], ["Al", 0.5213, 0.7059, 0.4858], ["N", 0.6198, 0.341, 0.9386], ["N", 0.0399, 0.6335, 0.6548], ["Al", 0.1698, 0.4759, 0.5025], ["Al", 0.6124, 0.8159, 0.6872], ["Al", 0.3028, 0.7807, 0.5875], ["Al", 0.6203, 0.2938, 0.5298], ["Al", 0.4362, 0.4787, 0.7624], ["Al", 0.0929, 0.8805, 0.6023], ["N", 0.4335, 0.1592, 0.9604], ["N", 0.509, 0.5287, 0.9035], ["Al", 0.4819, 0.1319, 0.6467], ["N", 0.9387, 0.4358, 0.7743], ["Al", 0.8425, 0.2226, 0.935], ["N", 0.5529, 0.9376, 0.7134], ["N", 0.9443, 0.0844, 0.7604], ["N", 0.1431, 0.4889, 0.8175], ["Al", 0.6316, 0.4472, 0.7299], ["Al", 0.3724, 0.3764, 0.5295], ["Al", 0.0903, 0.1443, 0.7611], ["N", 0.7845, 0.5523, 0.5193], ["N", 0.3498, 0.9954, 0.4783], ["Al", 0.9712, 0.3419, 0.7343], ["Al", 0.3514, 0.5642, 0.9032], ["Al", 0.4572, 0.5974, 0.6788], ["Al", 0.2762, 0.0088, 0.8746], ["N", 0.097, 0.2945, 0.7587], ["N", 0.5018, 0.355, 0.5527], ["N", 0.1136, 0.889, 0.4786]]}, "definitions": "The barrier for holes is the channel's valence edge less the insulator's, and that for electrons is the insulator's conduction edge less the channel's. By our own rule, the glass's valence edge passes over one filled level for every 20 anions, which in oxides usually puts it 0.2 to 0.7 eV under the highest, and with nitrogen can put it further. Its conduction edge passes over up to as many empty levels that are spread over fewer than ten atoms.", "run_times": ["r²SCAN and HSE06 on the channel's crystal in our DFT code (8 atoms): 52 s on 16 vCPUs (AMD EPYC).", "melt, quench and vibrations of the glass with PET-MAD, 6 runs (142 atoms): 3,089 to 3,964 s each on 4 vCPUs (AMD EPYC).", "r²SCAN relaxation of the glass in our DFT code, 6 runs (142 atoms): 77 to 174 s each on 16 vCPUs (AMD EPYC, Intel Xeon).", "levels of the glass in our DFT code, once with HSE06 and twice with dielectric-dependent PBE0, 6 runs (142 atoms): 147 to 551 s each on 16 vCPUs (AMD EPYC, Intel Xeon).", "melt and quench of the insulator on the channel with PET-MAD, 10 runs (314 atoms): 1,014 to 2,041 s each on 16 vCPUs (AMD EPYC, Intel Xeon).", "r²SCAN relaxation of the stack in our DFT code, 10 runs (314 atoms): 336 to 679 s each on 16 vCPUs (AMD EPYC, Intel Xeon)."]}